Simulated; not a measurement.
{"formula": "Y3InTe6", "space_group": "Cmc2_1", "property": "orbital make-up of the electronic states", "method": {"name": "r²SCAN+rVV10, with Löwdin's projections of the states", "program": "our DFT code", "known_error": "In our tests on 61 crystals, our DFT code and VASP agreed within 0.05 eV on a centre and 1 point on a share nine times in ten, but another choice of orbitals often changes a share by 10 to 60% of itself, and typically moves a centre by 0.1 eV, or by 0.3 for an early metal's d and 0.7 for a metal's p."}, "notes": ["Our DFT code projects the states on free atoms' orbitals, made orthogonal by Löwdin's method, and our own script averages over energy, so counts and shares are approximate.", "A shell's centre is the mean energy of the middle 80% of its filled states, over all its element's atoms, and its marks are the means around their 10% and 90% points. Its count includes its share of the bonds, so a formally empty shell has one too.", "Energies are from the valence-band top, and states are counted down to −17 eV. A shell may have gaps between its marks, so its centre is a mean and needn't be a level. Weight in a distant band can pull a mark far out, and the centre too.", "The shares of the highest filled and the lowest empty state are means over any states that are degenerate with them. Those within 0.3 eV can differ, since a flatter band nearby can outweigh that state.", "The rest of the states lies in shells that aren't named, such as most elements' outer s, or in no orbital, as between the atoms. Most metals' empty p shells aren't projected on, so their neighbours' counts and shares take in part of that weight.", "The d shell of Y is wide enough to take in part of the neighbours' states, so its weight in the filled states can be too high.", "These states are calculated without spin–orbit coupling, which would split In 5p and Te 5p.", "The remaining notes are on the crystal's structure and ground state.", "Without spin–orbit coupling, a narrow gap in r²SCAN+rVV10 of a compound of Sb, Te, Hg or Tl can be too wide as well as too narrow.", "With spin–orbit coupling a gap in r²SCAN+rVV10 is usually too narrow, so it needn't be nearer the real one than the gap without."], "caution": "The crystal's structure or ground state is in some doubt; see the notes after the results.", "values": {"filled_shells": {"Y 4d": {"electrons_per_atom": 1.8, "centre_eV": null, "lower_mark_eV": null, "upper_mark_eV": -0.8}, "In 5s": {"electrons_per_atom": 1.1, "centre_eV": -6.17, "lower_mark_eV": -11.3, "upper_mark_eV": -3.5}, "In 5p": {"electrons_per_atom": 1.7, "centre_eV": null, "lower_mark_eV": null, "upper_mark_eV": -1.4}, "Te 5s": {"electrons_per_atom": 1.7, "centre_eV": -10.71, "lower_mark_eV": -11.5, "upper_mark_eV": -9.0}, "Te 5p": {"electrons_per_atom": 4.5, "centre_eV": -2.23, "lower_mark_eV": -4.0, "upper_mark_eV": -0.7}}, "shares_within_0.3_eV_of_the_valence_band_top_percent": {"Te 5p": 85, "Y 4d": 12, "the rest": 2}, "shares_within_0.3_eV_of_the_conduction_band_bottom_percent": {"Y 4d": 46, "Te 5p": 21, "In 5s": 21, "In 5p": 2, "Te 5s": 2, "the rest": 7}, "shares_of_the_highest_filled_state_percent": {"Te 5p": 85, "Y 4d": 13, "the rest": 2}, "shares_of_the_lowest_empty_state_percent": {"Y 4d": 41, "In 5s": 26, "Te 5p": 23, "Te 5s": 2, "In 5p": 1, "the rest": 7}}, "structure": {"cell": {"a": 12.069, "b": 14.922, "c": 7.32}, "sites": [["Y", "4a", 0, 0.0923, 0], ["Y", "8b", 0.1825, 0.4037, 0.108], ["In", "4a", 0, 0.2935, 0.6355], ["Te", "4a", 0, 0.2769, 0.2596], ["Te", "4a", 0, 0.4655, 0.8019], ["Te", "8b", 0.1641, 0.0391, 0.3008], ["Te", "8b", 0.1759, 0.2262, 0.8424]], "relaxed_in": "r²SCAN+rVV10", "starting_structure": "a calculated one from the Alexandria database"}, "ground_state": {"method": "r²SCAN+rVV10", "program": "our DFT code", "energy_above_hull_meV_per_atom": 50, "magnetic_order": "none"}, "notes_on_the_results": {"notes": ["Part of Y 4d lies far down, among the s bands, which pull its lower mark down to −8.9 eV, and can pull its centre too, which comes out at −2.66 eV, so neither is given as a value.", "Part of In 5p lies far down, among the s bands, which pull its lower mark down to −11.0 eV, and can pull its centre too, which comes out at −4.74 eV, so neither is given as a value.", "The remaining notes are on the crystal's structure and ground state.", "The ground state's band edges weren't searched for again with spin–orbit coupling, so its gap with that may be too wide."]}, "run_times": {"this_property": ["Our DFT code, r²SCAN+rVV10 single point with density of states (20 atoms, 36 k-points, 288-point k-mesh for the density of states): 2.2 min on 16 vCPUs (AMD EPYC)."]}}